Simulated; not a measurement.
{"formula": "Ba2ZnBiSb", "space_group": "P2_1/m", "property": "band gap", "method": {"name": "HSE06, without phonons or spin–orbit coupling, but for the values that name the coupling", "program": "dft", "known_error": "In our tests on 27 semiconductors to which it gave under 1 eV, HSE06 missed the measured gap by 0.2 eV on average."}, "notes": ["The change that spin–orbit coupling makes to the gap is from HSE06 made self-consistent with it.", "In our tests on 16 gaps under 4 eV, HSE06 with the coupling was 0.2 eV narrower than measured on average, and it can be 1 eV narrower in an ionic crystal.", "Coordinates of k are in the reciprocal axes of the conventional cell."], "caution": "Some of these results are doubtful; see the notes after them.", "structure": {"cell": {"a": 7.284, "b": 5.01, "c": 10.053, "beta": 93.26}, "sites": [["Ba", "2e", 0.179, 0.25, 0.3644], ["Ba", "2e", 0.2552, 0.25, 0.9011], ["Zn", "2e", 0.5235, 0.25, 0.6392], ["Bi", "2e", 0.6884, 0.25, 0.3856], ["Sb", "2e", 0.7527, 0.25, 0.8615]], "relaxed_in": "r²SCAN+rVV10", "starting_structure": "a calculated one from the Alexandria database"}, "values": {"band_gap_eV": 0.28, "gap_type": "indirect", "valence_top_at": "Γ", "conduction_bottom_at": "zone-boundary point k = (0.5, 0, 0)", "least_direct_gap_eV": 0.32, "least_direct_gap_at": "Γ", "band_gap_with_spin_orbit_eV": 0.0}, "ground_state": {"method": "r²SCAN+rVV10", "program": "dft", "energy_above_hull_meV_per_atom": 39, "band_gap_eV": 0.09, "band_gap_with_spin_orbit_eV": 0.0, "magnetic_order": "none"}, "notes_on_the_results": {"notes": ["With the coupling, any gap is under 0.05 eV.", "The remaining notes are on the crystal's structure and ground state.", "The crystal's relaxation moved far from the starting structure.", "Spin–orbit coupling takes the ground state's density of states at the Fermi level from 0.00 to 0.05 per eV per atom."]}, "run_times": {"this_property": ["HSE06 single point with band energies, 9 runs (10 atoms): from 21 s (12 k-points, bands at 4 k-points) to 51 s (48 k-points, bands at 5 k-points) on 16 vCPUs (Intel Xeon), summing to 5.4 min.", "HSE06+SOC single point with band energies (10 atoms, 30 k-points, bands at 2 k-points): 3.5 min on 32 vCPUs (Intel Xeon).", "Together these used 3.3 vCPU-hours."]}}